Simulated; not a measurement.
{"formula": "Ge(SO3)2", "space_group": "P2_1/c", "property": "electronic permittivity and Born charges", "method": {"name": "HSE06 perturbation theory, with the ions held, on the structure from r²SCAN", "program": "dft", "known_error": "In our tests of HSE06 on 19 crystals without moments, the electronic permittivity was typically 2% from the measured one, and at worst 35% too low."}, "notes": ["The indices and the reflectance, at normal incidence, hold well below the gap and above the vibrations, and the polarisability is by Clausius and Mossotti's relation. A single permittivity is a mean over directions, and the single index and the reflectance follow from the mean electronic permittivity. The principal indices are listed lowest first, and the birefringence is their spread.", "Tensors have x along a and y in the plane of a and b, and a Born tensor is that of the atom at its site's listed position, with a row for each direction of the field. An element's sites are numbered in the structure's order.", "The structure's stability wasn't tested in HSE06.", "The remaining notes are on the crystal's structure and ground state.", "The gap in r²SCAN is typically 20 to 30% too narrow, by our tests."], "caution": "Some of these results are doubtful; see the notes after them.", "structure": {"cell": {"a": 4.907, "b": 6.643, "c": 8.67, "beta": 123.88}, "sites": [["Ge", "2a", 0, 0, 0], ["S", "4e", 0.32, 0.1866, 0.8086], ["O", "4e", 0.206, 0.0934, 0.2457], ["O", "4e", 0.2771, 0.1717, 0.9733], ["O", "4e", 0.3035, 0.7152, 0.5857]], "relaxed_in": "r²SCAN", "starting_structure": "a guess, made by putting other elements into another crystal's structure, and relaxing or resizing it with learned potentials"}, "values": {"electronic_permittivity": 2.95, "refractive_index": 1.72, "principal_refractive_indices": [1.672, 1.702, 1.776], "birefringence": 0.104, "reflectance_below_the_gap": 0.07, "electronic_polarisability_Å3_per_formula_unit": 11.0, "electronic_permittivity_tensor": [[3.15, 0, -0.01], [0, 2.79, 0], [-0.01, 0, 2.9]], "born_charges_e": [{"site": "Ge", "mean": 4.58, "tensor": [[5.11, -0.33, 0.51], [0.05, 4.12, 1.14], [-0.35, -0.53, 4.5]]}, {"site": "S", "mean": 2.8, "tensor": [[3.29, 0.22, -0.31], [-0.17, 2.47, -1.07], [0.16, -1.14, 2.63]]}, {"site": "O1", "mean": -1.7, "tensor": [[-0.99, -0.19, -0.1], [-0.22, -2.42, -0.82], [-0.15, -1.46, -1.69]]}, {"site": "O2", "mean": -1.72, "tensor": [[-2.29, -0.3, 1.27], [-0.63, -1.07, 0.54], [0.88, 0.22, -1.81]]}, {"site": "O3", "mean": -1.67, "tensor": [[-2.57, -0.1, -1.11], [-0.57, -1.05, -0.3], [-0.72, -0.17, -1.38]]}]}, "ground_state": {"method": "r²SCAN", "program": "dft", "energy_above_hull_meV_per_atom": 32, "magnetic_order": "none"}, "notes_on_the_results": {"notes": ["Those differ slightly, which adds to the error of any difference between the runs, and can by itself fail a check.", "The field's k-mesh was a little too coarse. So HSE06's response is corrected by two thirds of the change that r²SCAN shows from that mesh to a converged one, since HSE06's electronic permittivity changed by about that share in our tests. Uncorrected, the mean electronic permittivity is 2.94."]}, "run_times": {"this_property": ["HSE06 single point (18 atoms, 12 k-points): 7 s on 16 vCPUs (AMD EPYC).", "HSE06 DFPT permittivity and Born charges with their ground state (18 atoms, 12 k-points): 7.9 min on 16 vCPUs (Intel Xeon).", "r²SCAN DFPT permittivity and Born charges with their ground state (18 atoms, 12 k-points): 16 s on 16 vCPUs (AMD EPYC).", "r²SCAN DFPT permittivity and Born charges with their ground state (18 atoms, 48 k-points, further k-points of its own for the field's response): 20 s on 16 vCPUs (Intel Xeon).", "Together these used 2.3 vCPU-hours."]}}